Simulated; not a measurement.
{"formula": "Fe2VAl", "space_group": "Fm-3m", "property": "band gap", "method": {"name": "HSE06, without phonons or spin–orbit coupling, but for the values that name the coupling", "program": "dft", "known_error": "In our tests on eight compounds of Cr, Fe, Co or Ni without moments, HSE06's gap was always wider than the measured one, by 0.5 to 2.3 eV, about as much as it lay above plain r²SCAN's."}, "notes": ["The change that spin–orbit coupling makes to the gap is from HSE06 made self-consistent with it."], "values": {"band_gap_eV": 1.17, "gap_type": "indirect", "valence_top_at": "Γ", "conduction_bottom_at": "X", "least_direct_gap_eV": 1.37, "least_direct_gap_at": "X", "band_gap_with_spin_orbit_eV": 1.11, "least_direct_gap_with_spin_orbit_eV": 1.37}, "structure": {"cell": {"a": 5.657}, "sites": [["Fe", "8c", 0.25, 0.25, 0.25], ["V", "4a", 0, 0, 0], ["Al", "4b", 0.5, 0.5, 0.5]], "relaxed_in": "r²SCAN", "starting_structure": "a calculated one from the Materials Project"}, "ground_state": {"method": "r²SCAN", "program": "dft", "energy_above_hull_meV_per_atom": 0, "band_gap_eV": 0.17, "magnetic_order": "none"}, "run_times": {"this_property": ["HSE06 single point with band energies (4 atoms, 7×7×7 k-mesh, bands at 2 k-points): 10 s on 16 vCPUs (AMD EPYC).", "r²SCAN+SOC single point with band energies (4 atoms, 6×6×6 k-mesh, with a search for the band edges): 18 s on 4 vCPUs (AMD EPYC).", "HSE06+SOC single point with band energies (4 atoms, 7×7×7 k-mesh, bands at 1 k-point): 61 s on 16 vCPUs (Intel Xeon).", "Together these used 20 vCPU-minutes."]}}